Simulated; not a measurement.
{"formula": "Ti4Rh3Zn", "space_group": "P4/mmm", "property": "magnetic ground state among collinear orders", "method": {"name": "r²SCAN", "program": "dft", "known_error": "On metals with no moment on V to Ni or in an f shell in our tests, it told rightly whether a magnet has a net moment or is an antiferromagnet in 4 of 7, gave moments to 7 of 18 that have no magnetic order, and made weak magnets' moments several times too large. Its competing phases and elements may have used any of our builds. Put on one zero, their energies agreed within 0.13 meV per atom in nine of ten, but about one magnetic run in fifty ended in another state."}, "notes": ["The moments are spins alone, and a site's is that within a sphere whose radius is about 0.4 of its atom's shortest bond.", "A label such as Ti1 counts that element's sites, in the structure's order.", "r²SCAN can give a metal moments that are too large, or that the real one lacks, and can choose the wrong order."], "caution": "Some of these results are doubtful; see the notes after them.", "values": {"magnetic_order": "antiferromagnetic", "kind_of_order_is_decided_in_this_method": true, "net_moment_μB_per_formula_unit": 0.0, "site_moments_μB": {"Ti1": [0.2, -0.2], "Ti2": [0.62, -0.62]}, "list_of_orders": [{"order": "the ground state's order (spins opposed in none of the Ti2–Ti2 pairs at 2.94 Å, all at 3.66 Å and all at 10.21 Å)", "energy_meV_per_magnetic_atom": -17.0}, {"order": "spins opposed in none of the Ti2–Ti2 pairs at 2.94 Å, all at 3.66 Å and none at 10.21 Å", "energy_meV_per_magnetic_atom": -12.6}, {"order": "spins opposed in none of the Ti2–Ti2 pairs at 2.94 Å, none at 3.66 Å and all at 10.21 Å", "energy_meV_per_magnetic_atom": -3.7}, {"order": "parallel spins", "energy_meV_per_magnetic_atom": 0}]}, "structure": {"cell": {"a": 2.938, "c": 13.875}, "sites": [["Ti", "2g", 0, 0, 0.1227], ["Ti", "2g", 0, 0, 0.3673], ["Rh", "1c", 0.5, 0.5, 0], ["Rh", "2h", 0.5, 0.5, 0.2415], ["Zn", "1d", 0.5, 0.5, 0.5]], "relaxed_in": "r²SCAN", "starting_structure": "a calculated one from the Alexandria database"}, "ground_state": {"method": "r²SCAN", "program": "dft", "energy_above_hull_meV_per_atom": 73}, "notes_on_the_results": {"notes": ["By their coarse meshes of k-points, the list's energies can be several meV off.", "Spins are parallel out to 2.94 Å, and opposed in all of the Ti2–Ti2 pairs at 3.68 Å and in none at 4.15 Å. That leaves out the Ti atoms with smaller moments. The spins form alternating (001) layers, 3.7 to 10.2 Å apart.", "This is the lowest state found from 14 collinear starts. The list's distances and energies, per magnetic atom, are from rougher runs with fewer k-points, on the structure relaxed from parallel spins. With the two compared states relaxed and with the full k-points, this state lies 18.3 meV per magnetic atom below parallel spins. The list leaves out further states, from +12.9 up. The atoms that count as magnetic here are half of the Ti."]}}